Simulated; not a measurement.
{"formula": "ZrTiFe2", "space_group": "Fm-3m", "property": "magnetic ground state among collinear orders", "method": {"name": "r²SCAN", "program": "dft", "known_error": "On metals of V to Ni other than oxides and halides in our tests, it told rightly whether a magnet has a net moment or is an antiferromagnet in 82 of 96, made strong magnets' net moments 14% too large on average, and gave moments to 13 of 22 that have no magnetic order. Its competing phases and elements may have used any of our builds. Put on one zero, their energies agreed within 0.13 meV per atom in nine of ten, but about one magnetic run in fifty ended in another state."}, "notes": ["The moments are spins alone, and a site's is that within a sphere whose radius is about 0.4 of its atom's shortest bond.", "Moments that are too large can reverse the polarisation's sign, as they do in iron.", "r²SCAN puts the magnetic metals Cr, Fe and Co too low in energy beside many of their compounds, so one that has been made can seem unstable, most of all where that element is among its competing phases.", "In our tests r²SCAN made most magnetic metals' net moments too large, a few by over half. A weak moment can be several times too large, and even a large one may not be real."], "caution": "Some of these results are doubtful; see the notes after them.", "values": {"magnetic_order": "ferrimagnetic", "kind_of_order_is_decided_in_this_method": true, "net_moment_μB_per_formula_unit": 1.42, "magnetisation_T": 0.27, "site_moments_μB": {"Zr": -0.49, "Ti": -1.07, "Fe": 2.03}, "spin_polarisation_at_fermi_level_percent": -27, "list_of_orders": [{"order": "the ground state's order (spins opposed in all of the Fe–Ti pairs at 2.70 Å and none of the Fe–Fe pairs at 3.12 Å)", "energy_meV_per_magnetic_atom": 0}, {"order": "spins opposed in 1/3 of the Fe–Fe pairs at 3.12 Å (no moment on Ti and 1.4 μB on Fe)", "energy_meV_per_magnetic_atom": 42}, {"order": "spins opposed in 2/3 of the Fe–Fe pairs at 3.12 Å (no moment on Ti and 0.9 μB on Fe)", "energy_meV_per_magnetic_atom": 74}]}, "structure": {"cell": {"a": 6.238}, "sites": [["Zr", "4a", 0, 0, 0], ["Ti", "4b", 0.5, 0.5, 0.5], ["Fe", "8c", 0.25, 0.25, 0.25]], "relaxed_in": "r²SCAN", "starting_structure": "a calculated one from the Alexandria database"}, "ground_state": {"method": "r²SCAN", "program": "dft", "energy_above_hull_meV_per_atom": 105}, "notes_on_the_results": {"notes": ["By their coarse meshes of k-points, the list's energies can be several meV off.", "The polarisation is averaged over about 0.1 eV, and is negative since it favours the minority spin.", "Spins are opposed in all of the Fe–Ti pairs at 2.70 Å and in none of the Fe–Fe pairs at 3.12 Å.", "This is the lowest state found from 14 collinear starts. The list's distances and energies, per Ti or Fe atom, are from rougher runs with fewer k-points, on the structure relaxed from parallel spins. Some spins of a parallel start turned over by themselves, so there is no relaxed parallel state to compare with. The list leaves out further states, from +82 up."]}}